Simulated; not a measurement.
{"defect": "C in place of O", "place": "8.9 Å from the electrode's outer plane at interface 1, in the amorphous Al₂O₃", "stack": "amorphous Al₂O₃ between Mo(110) electrodes with 6.2 more O per nm²", "series": ["C in place of O, in a stack of amorphous Al₂O₃ between Mo(110) electrodes with 6.2 more O per nm², by its depth", "Impurities in place of O in the middle of the oxide, in a stack of amorphous Al₂O₃ between Mo(110) electrodes with 6.2 more O per nm², by the element", "C in place of O in the middle of the oxide, for amorphous Al₂O₃ between electrodes, by the electrode"], "model": "The clean cell has 259 atoms and an area of 112 Å², with sides of 10.3 and 10.9 Å. It repeats the electrode and the oxide with no vacuum, so it's a shorted capacitor with two interfaces, whose outer planes of metal are 19.3 Å apart. The electrode is 5 atomic planes of bcc Mo(110). It has r²SCAN's lattice. The oxide has 7 O atoms beyond its formula for each interface. So thin a glass lies partly in layers along the electrodes. The learned potential PET-MAD melted the oxide and cooled it over 19 ps to its bulk's density, with springs that kept the electrode whole and the layers from mixing. r²SCAN took one of 3 such stacks, in which less space charge was frozen than in the lowest, tried 14 local disturbances on it (none of the last round lowered it by over 0.06 eV), and relaxed its atoms and period. It is one model, and a real interface has many structures. A barrier comes from a straight line through the oxide's inner potentials, extended towards the metal, though in a glass they can bend. ", "method": "Plane-wave PAW DFT, with waves that fade out about a cutoff of 510 eV and end at 561, a shifted 2×2×1 k-mesh and 0.2 eV of Gaussian smearing, extrapolated to none. The meta-GGA r²SCAN and the screened hybrid HSE06 each relaxed all the atoms, and the meta-GGA LAK is a single point on r²SCAN's structures. Each functional's last run had a search for lower electronic states, and a free spin unless a note says otherwise. A hybrid gives the oxide the widest gap of these, and is the least suited to the metal. The learned potential PET-MAD relaxed 15 starts at this site. r²SCAN relaxed 3 of the resulting forms, and then the lowest with its ions moved as for a higher and a lower charge. HSE06 began from r²SCAN's lowest, from any near rival of another charge, and with those moves if a level lay near the Fermi level. Before r²SCAN's lowest form was chosen, another learned potential relaxed 64 distortions of the best so far, and r²SCAN relaxed 1 of the new forms that it gave. The lattice is the clean stack's. Every formation energy includes r²SCAN's step to a 4×4×1 mesh, which is −0.00 eV. The oxide's band edges are its bulk's in the same functional, lined up by the potential at its inner atoms. A glass's lie in the tails of its bands. The cell is neutral, so any charge on the defect comes from the electrodes, whose Fermi level sets it. Every value is for this cell's 8.9 × 10¹³ defects per cm², with no correction to a lone defect. Inside the oxide that density favours smaller charges, lowers a positive defect's levels and raises a negative one's. No value has vibrations or temperature.", "known_errors": "Against 10 measured barriers for electrons, in stacks with stoichiometric interfaces, HSE06 was 1.34 eV off on average (42% of their size), mostly too low. That failed our check, as it did no better between like cases than predicting no change. Against 8 measured barriers for electrons, in stacks with oxidised interfaces, HSE06 was 0.80 eV off on average (25% of their size), mostly too low. That failed our check, as it did no better between like cases than predicting no change. A defect's shift of the barrier had the measured sign in 9 of 9 cases in HSE06, as a median over sites, though 7 of those medians were under 0.1 eV. No formation energy or size of a shift was checked. Where this model's barriers differ from a real gate's, a defect inside the oxide can take another charge there, and its energy differs by about its charge times that. In r²SCAN, doubling the cell's area (at one k-point) lowered the formation energies of charged defects inside the oxide by 0.07 to 0.21 eV in HfO₂ (four cases, averaging 3.5% of their mean size) and by 0.4 to 0.5 eV in SiO₂ (three, 23%). It moved two in amorphous Al₂O₃ by −0.1 and +0.7 eV, the second of which had rebuilt the small cell's glass, and two at an interface by up to 0.06 eV. A harder search, from other random starts, agreed within 0.02 eV in 22 of 23 sampled cases, and lowered one O vacancy in a glass by 1.4 eV (23%). Both used only PET-MAD. Further starts from another learned potential lowered 5 of 50 cases by over 0.1 eV, by a median of 0.4 eV (19%) and up to 4.8, and the method says whether this case had those. No search annealed, so a lower form can still be missed, above all in a glass.", "notes": ["By a continuum model that is good to about a factor of two, with a charge of −1 its periodic copies raise the formation energy by roughly 0.1 eV, against a lone defect's between the same electrodes."], "conventions": "A formation energy exchanges atoms with graphite and O₂ molecules. A solid element has its r²SCAN structure and no spin. Edges and peaks count from the Fermi level, and the near atoms' places from the defect, with z rising through the oxide from interface 1 to 2. The barrier runs from the Fermi level to the oxide's conduction edge, and HSE06's is for its own relaxed stack. The bands' shift fades towards a far electrode because the two are shorted. A peak is one in the density of Kohn–Sham states on the oxide's atoms near the defect, between −5 and +2.8 eV, and isn't a charge transition level. An orbital of both spins that lay wholly on those atoms would count as two states. The defect's charge state counts from the clean site, and is inferred from the count of electrons, the spin and the electrode's gain of Bader electrons, where those agree. Other charge states are given if they were found within 0.7 eV in r²SCAN, or 0.35 in HSE06. The electrode's gain is a tenth to four fifths of the charge, since the oxide's polarisation offsets part of it, and its outer layer can take part.", "the_site_in_the_clean_stack_in_r²SCAN": [{"atom": "O85", "bonds_angstrom": ["Al 1.74", "Al 1.85", "Al 1.91"], "bader_charge": -1.72}], "formation_energy_eV": {"HSE06": 7.93, "LAK": 8.03, "r²SCAN": 7.98}, "inferred_charge_state": {"HSE06": "−1", "LAK": "−1", "r²SCAN": "−1"}, "electron_barrier_of_the_clean_interface_eV": {"HSE06": 1.69, "LAK": 1.5, "r²SCAN": 1.46}, "agreement_of_the_functionals": {"formation_energy": "the same sign in all, with a spread of 0.10 eV, or 1% of its mean size"}, "relaxed_structure": {"HSE06": {"bonds_angstrom": {"C260": {"Al183": 1.84, "Al159": 1.89, "Al167": 1.95}}, "largest_move_of_a_host_atom_angstrom": {"within 5 Å": 0.2, "beyond": 0.18}, "near_atoms_angstrom": {"C260": [0.0, 0.0, 0.0], "Al183": [-0.94, -0.62, 1.46], "Al159": [1.74, 0.21, -0.7], "Al167": [-0.32, 1.92, -0.13], "O239": [1.6, 1.97, 0.21], "O182": [-2.25, 1.8, -0.45], "O155": [1.75, -1.42, -1.94], "O129": [-1.91, 0.73, 2.27], "O102": [-2.23, -1.82, 1.16], "O244": [-0.13, -1.29, 2.91], "O121": [-0.94, 2.81, 1.44], "O209": [2.13, 1.11, -2.26], "O90": [-1.65, 0.35, -2.85], "O240": [3.3, -0.52, -0.16], "O91": [0.03, 2.98, -1.54], "O219": [-0.41, -3.43, -0.42], "Al124": [2.37, 2.09, 1.75]}}, "r²SCAN": {"bonds_angstrom": {"C260": {"Al183": 1.84, "Al159": 1.88, "Al167": 1.95}}, "largest_move_of_a_host_atom_angstrom": {"within 5 Å": 0.2, "beyond": 0.16}}}, "other_minima_without_the_electronic_search": {"r²SCAN": [{"eV_higher": 0.7, "bonded_to": "three Al"}, {"eV_higher": 1.01, "bonded_to": "three Al and one O"}, {"eV_higher": 1.24, "bonded_to": "three Al and one O"}]}, "electrons": {"HSE06": {"oxide_edges_nearest_the_defect_in_the_clean_stack_eV": {"valence": -3.79, "conduction": 1.65}, "those_edges_as_the_layer_of_defects_shifts_them_eV": {"valence": -3.21, "conduction": 2.23}, "peaks_that_it_adds_in_that_gap": [{"eV": -2.38, "state": "filled", "states_on_the_near_atoms": 1.9, "mostly_on": ["C260", "Al183", "O239"]}, {"eV": -1.36, "state": "filled", "states_on_the_near_atoms": 2.7, "mostly_on": ["C260"]}, {"eV": 1.93, "state": "empty", "states_on_the_near_atoms": 0.9, "mostly_on": ["C260"]}], "bader_electrons_gained_by_the_electrode": -0.46, "bader_charges": {"C260": -2.28, "Al183": 2.49, "Al159": 2.52, "Al167": 2.52}, "their_changes_from_the_clean_stack": {"Al183": -0.07, "Al159": -0.06, "Al167": -0.06}, "spin_on_the_near_atoms_muB": 0.93, "shift_of_the_oxide's_bands_eV_by_distance_from_that_interface": {"4 Å": 0.25, "7 Å": 0.55, "10 Å": 0.59, "13 Å": 0.42, "16 Å": 0.18}}, "LAK": {"oxide_edges_nearest_the_defect_in_the_clean_stack_eV": {"valence": -3.01, "conduction": 1.47}, "those_edges_as_the_layer_of_defects_shifts_them_eV": {"valence": -2.42, "conduction": 2.06}, "peaks_that_it_adds_in_that_gap": [{"eV": -1.85, "state": "filled", "states_on_the_near_atoms": 1.9, "mostly_on": ["C260", "O239", "Al183"]}, {"eV": -0.82, "state": "filled", "states_on_the_near_atoms": 2.4, "mostly_on": ["C260"]}, {"eV": 1.8, "state": "empty", "states_on_the_near_atoms": 0.9, "mostly_on": ["C260"]}], "bader_electrons_gained_by_the_electrode": -0.46, "bader_charges": {"C260": -2.35, "Al183": 2.53, "Al159": 2.54, "Al167": 2.55}, "their_changes_from_the_clean_stack": {"Al183": -0.06, "Al159": -0.04, "Al167": -0.04}, "spin_on_the_near_atoms_muB": 0.93, "shift_of_the_oxide's_bands_eV_by_distance_from_that_interface": {"4 Å": 0.26, "7 Å": 0.55, "10 Å": 0.6, "13 Å": 0.43, "16 Å": 0.2}}, "r²SCAN": {"oxide_edges_nearest_the_defect_in_the_clean_stack_eV": {"valence": -2.94, "conduction": 1.43}, "those_edges_as_the_layer_of_defects_shifts_them_eV": {"valence": -2.37, "conduction": 2.01}, "peaks_that_it_adds_in_that_gap": [{"eV": -1.72, "state": "filled", "states_on_the_near_atoms": 1.9, "mostly_on": ["C260", "Al183", "O239"]}, {"eV": -0.83, "state": "filled", "states_on_the_near_atoms": 2.9, "mostly_on": ["C260"]}, {"eV": 1.6, "state": "empty", "states_on_the_near_atoms": 0.9, "mostly_on": ["C260"]}], "bader_electrons_gained_by_the_electrode": -0.45, "bader_charges": {"C260": -2.31, "Al183": 2.51, "Al159": 2.53, "Al167": 2.54}, "their_changes_from_the_clean_stack": {"Al183": -0.07, "Al159": -0.05, "Al167": -0.05}, "spin_on_the_near_atoms_muB": 0.93, "shift_of_the_oxide's_bands_eV_by_distance_from_that_interface": {"4 Å": 0.26, "7 Å": 0.54, "10 Å": 0.59, "13 Å": 0.42, "16 Å": 0.19}}}, "run_times": ["search of the defect's forms with the learned potential PET-MAD (259 atoms): 234 s on 16 vCPUs (AMD EPYC).", "relaxation with r²SCAN, 7 runs (259 atoms): 69 to 1,685 s each on 16 vCPUs (AMD EPYC, Intel Xeon).", "single point with r²SCAN, 3 runs (259 atoms): 315 to 657 s each on 16 vCPUs (AMD EPYC).", "relaxations with a learned potential, and not DFT (259 atoms): 16 s on one shared H100.", "single point with r²SCAN (259 atoms): 515 s on 32 vCPUs (Intel Xeon).", "single point with HSE06, 2 runs (259 atoms): 142 to 155 s each on one H200.", "relaxation with HSE06 (259 atoms): 38 s on one H100.", "single point with HSE06 (259 atoms): 148 s on one H100.", "relaxation with HSE06, 2 runs (259 atoms): 34 to 69 s each on one H200.", "single point with LAK, 2 runs (259 atoms): 894 to 1,086 s each on 16 vCPUs (AMD EPYC, Intel Xeon)."]}